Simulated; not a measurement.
{"formula": "La3MgPt2AuIn2", "space_group": "Amm2", "property": "relaxed structure and formation energy", "method": {"name": "r²SCAN", "program": "dft", "known_error": "On alloys and other crystals with few anions or none in our tests, it missed measured formation enthalpies by 0.05 eV per atom and volumes by 1.5% on average. Its competing phases and elements may have used any of our builds. Put on one zero, their energies agreed within 0.13 meV per atom in nine of ten, but about one magnetic run in fifty ended in another state."}, "notes": ["A learned potential took the relaxation's first steps, and DFT finished it. No distortion of lower symmetry was looked for, except any that an order of spins or orbitals brings, so the crystal may be unstable against one.", "The values with spin–orbit coupling rest on a further run, with no atom moved. All the others leave it out.", "The hull is built from a list of measured and predicted phases of these elements, in the same method. Most of those were relaxed by a learned potential and then loosely by DFT, which in a few left the potential's cell as it was.", "In our tests the cohesive energies of 22 transition metals missed by 0.4 eV per atom on average, and a compound carries its elements' errors in proportion.", "The states at the Fermi level are averaged over about 0.1 eV.", "A label such as La1 counts that element's sites, in the structure's order.", "Our list of phases has no other structure of this formula, so none was compared."], "values": {"formation_energy_eV_per_atom": -0.981, "energy_above_hull_meV_per_atom": 0, "cohesive_energy_eV_per_atom": 4.66, "band_gap_eV": 0.0, "states_at_fermi_level_per_eV_per_atom": 0.72, "unenhanced_sommerfeld_coefficient_mJ_per_K2_per_mol_of_atoms": 1.7, "density_g_per_cm3": 9.55, "volume_Å3_per_atom": 24.3, "magnetic_order": "none", "formation_energy_with_spin_orbit_eV_per_atom": -0.976, "band_gap_with_spin_orbit_eV": 0.0, "states_at_fermi_level_with_spin_orbit_per_eV_per_atom": 0.7, "dimensions_of_bonding": 3, "is_polar": true, "nearest_neighbours_Å": {"Mg–Au": 2.74, "Au–In": 2.88, "Mg–Pt": 2.94, "La–Pt": 3.12}, "neighbours": {"La1": "4 Pt at 3.12 Å, 2 Mg at 3.35 Å, 1 Au at 3.37 Å, 4 In at 3.50 Å and 6 La (2 at 4.01, 2 at 4.08 and 2 at 4.18 Å)", "La2": "4 Pt (2 at 3.12 and 2 at 3.15 Å), 1 Au at 3.20 Å, 4 In (2 at 3.33 and 2 at 3.52 Å), 2 Mg at 3.54 Å and 6 La at 4.01 to 4.18 Å", "Mg": "2 Au at 2.74 Å, 2 Pt at 2.94 Å, 2 In at 3.32 Å and 6 La (2 at 3.35 and 4 at 3.54 Å)", "Pt": "1 Mg at 2.94 Å, 2 In at 3.01 and 3.02 Å and 6 La (4 at 3.12 and 2 at 3.15 Å)", "Au": "2 Mg at 2.74 Å, 4 In at 2.88 Å and 3 La (2 at 3.20 and 1 at 3.37 Å)", "In": "2 Au at 2.88 Å, 2 Pt at 3.01 and 3.02 Å, 1 In at 3.30 Å, 1 Mg at 3.32 Å and 6 La (2 at 3.33, 2 at 3.50 and 2 at 3.52 Å)"}, "lowest_mixture_of_other_formulas": [{"formula": "La3Pt2AuIn3", "space_group": "P-62m", "share_of_atoms": 0.5, "formation_energy_eV_per_atom": -1.025, "structure_is_by_analogy": true}, {"formula": "La3Mg2Pt3In", "space_group": "Amm2", "share_of_atoms": 0.333, "formation_energy_eV_per_atom": -1.01, "structure_is_by_analogy": true}, {"formula": "La3Mg2Au3In", "space_group": "Amm2", "share_of_atoms": 0.167, "formation_energy_eV_per_atom": -0.774, "structure_is_by_analogy": true}], "energy_above_that_mixture_meV_per_atom": -3}, "structure": {"cell": {"a": 4.179, "b": 13.49, "c": 7.759}, "sites": [["La", "2a", 0, 0, 0], ["La", "4d", 0, 0.211, 0.3762], ["Mg", "2b", 0.5, 0, 0.3372], ["Pt", "4e", 0.5, 0.1645, 0.0886], ["Au", "2a", 0, 0, 0.5656], ["In", "4e", 0.5, 0.1224, 0.708]], "relaxed_in": "r²SCAN", "before_relaxation": {"source": "a calculated one from the Open Quantum Materials Database", "space_group": "Amm2", "cell": {"a": 4.141, "b": 13.597, "c": 7.807}, "sites": [["La", "2a", 0, 0, 0], ["La", "4d", 0, 0.209, 0.3817], ["Mg", "2b", 0.5, 0, 0.3342], ["Pt", "4e", 0.5, 0.1641, 0.0928], ["Au", "2a", 0, 0, 0.5701], ["In", "4e", 0.5, 0.1257, 0.7141]]}}, "notes_on_the_results": {"notes": ["The formation energy is relative to double hcp La, hcp Mg, fcc Pt, fcc Au and tetragonal In.", "No lower state came from starting with parallel or opposed spins."]}, "run_times": {"relaxation_and_ground_state": ["The learned potential PET-MAD, first guess at the structure, which DFT may not use (9 atoms): 14 s on 4 vCPUs (Intel Xeon).", "r²SCAN single point, 8 runs (9 atoms): from 16 s (144 k-points, light settings) to 35 s (144 k-points, spin-polarised, light settings) on 4 vCPUs (AMD EPYC), summing to 3.9 min.", "r²SCAN single point, 4 runs (18 atoms, 72 k-points, spin-polarised, light settings): 14 to 23 s each on 16 vCPUs (AMD EPYC), summing to 67 s.", "r²SCAN relaxation, 2 runs (9 atoms): 16 s (180 k-points, 5 steps) and 22 s (420 k-points, 4 steps) on 16 vCPUs (AMD EPYC).", "r²SCAN single point with band energies (9 atoms, 210 k-points, bands at 197 k-points): 23 s on 16 vCPUs (AMD EPYC).", "r²SCAN single point with density of states (9 atoms, 105 k-points, 840-point k-mesh for the density of states): 15 s on 16 vCPUs (AMD EPYC).", "r²SCAN+SOC single point with density of states (9 atoms, 105 k-points, 840-point k-mesh for the density of states): 48 s on 16 vCPUs (AMD EPYC).", "Together these used 67 vCPU-minutes."]}}